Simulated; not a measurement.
{"formula": "KLi3GeO4", "space_group": "P-1", "property": "refractive index and optical absorption", "method": {"name": "r²SCAN by independent particles, moved to HSE06's gap, without excitons, local fields, phonons or spin–orbit coupling", "program": "dft", "known_error": "In our tests on 54 crystals with direct gaps over 1.2 eV, it missed the refractive index measured below the gap by 3% on average, while Abbe numbers were about a quarter too high, and absorption near the edge was often only half the measured."}, "notes": ["The remaining notes are on the crystal's structure and ground state.", "The gap in r²SCAN is typically 20 to 30% too narrow, by our tests."], "values": {"refractive_index_at_long_wavelengths": 1.65, "electronic_permittivity": 2.72, "refractive_index_at_589_nm": 1.67, "birefringence_at_long_wavelengths": 0.007, "birefringence_at_589_nm": 0.008, "abbe_number": 54, "onset_of_direct_absorption_at_1_per_μm_eV": 6.21, "onset_above_band_gap_eV": 0.22, "onset_of_direct_absorption_at_10_per_μm_eV": 6.65, "direct_absorption_at_589_nm_per_μm": 0, "efficiency_of_an_ideal_solar_cell_0.5_μm_thick_by_direct_absorption_percent": 0.0}, "structure": {"cell": {"a": 5.83, "b": 7.447, "c": 9.889, "alpha": 83.47, "beta": 76.48, "gamma": 79.65}, "sites": [["K", "2i", 0.0014, 0.3836, 0.3845], ["K", "2i", 0.0414, 0.1412, 0.128], ["Li", "2i", 0.1897, 0.4485, 0.8969], ["Li", "2i", 0.1959, 0.1755, 0.6465], ["Li", "2i", 0.1889, 0.9439, 0.3958], ["Li", "2i", 0.4305, 0.0478, 0.8761], ["Li", "2i", 0.4645, 0.5744, 0.3714], ["Li", "2i", 0.4763, 0.322, 0.1136], ["Ge", "2i", 0.1655, 0.7061, 0.1484], ["Ge", "2i", 0.4427, 0.7907, 0.6342], ["O", "2i", 0.1401, 0.2038, 0.8491], ["O", "2i", 0.1787, 0.7111, 0.3244], ["O", "2i", 0.19, 0.9352, 0.593], ["O", "2i", 0.1929, 0.4859, 0.0905], ["O", "2i", 0.3482, 0.6093, 0.7573], ["O", "2i", 0.363, 0.8376, 0.0343], ["O", "2i", 0.3813, 0.3265, 0.5093], ["O", "2i", 0.3934, 0.1037, 0.278]], "relaxed_in": "r²SCAN", "starting_structure": "a measured one from the Crystallography Open Database"}, "ground_state": {"method": "r²SCAN", "program": "dft", "energy_above_hull_meV_per_atom": 0, "magnetic_order": "none"}, "notes_on_the_results": {"notes": ["Every transition is moved up by 1.10 eV, which makes the least direct gap 6.07 eV, as in HSE06. The band gap in HSE06 is 5.99 eV, and without phonons nothing is absorbed between the two.", "The transition across r²SCAN's least direct gap, at Γ, is forbidden or nearly so: its Kane energy 2|p|²/m is under 0.01 eV. The first transition at that point whose mean Kane energy is 1 eV or more lies 0.14 eV higher.", "Some polarisation reaches 1 per μm at 6.19 eV, and at 6.30 eV all of them do, a spread of 0.11 eV. The first polarisation lies at 24° from a and the last at 34° from c, 79° apart.", "Up to 13 eV, the mean ε₂, smoothed, has peaks of 2.4 at 9.1 eV and 3.0 at 10.6 eV.", "The onsets share the error of HSE06's gap. In our tests on crystals other than halides to which it gave 4 to 6 eV, HSE06 missed 14 measured band gaps by 0.4 eV on average, nearly always too narrow, and 28 edges of absorption by as much, either way."]}, "run_times": {"this_property": ["HSE06 single point with band energies (36 atoms, 18 k-points, bands at 7 k-points): 51 s on 16 vCPUs (AMD EPYC).", "r²SCAN single point with independent-particle optics, 2 runs (36 atoms, 48 k-points): 18 s (1 k-point for the optics, 62 empty bands) and 7.9 min (95 empty bands) on 16 vCPUs (AMD EPYC).", "Together these used 2.4 vCPU-hours."]}}